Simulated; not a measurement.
{"formula": "Fr2RbScBr6", "space_group": "Fm-3m", "property": "relaxed structure and formation energy", "method": {"name": "r²SCAN+rVV10", "program": "dft", "known_error": "On compounds with a large volume per atom in our tests, it missed measured formation enthalpies by 0.06 eV per atom and volumes by 1.7% on average."}, "notes": ["A learned potential took the relaxation's first steps, and DFT finished it. No distortion of lower symmetry was looked for, except any that an order of spins or orbitals brings, so the crystal may be unstable against one.", "The values with spin–orbit coupling rest on a further run, with no atom moved. All the others leave it out.", "The hull is built from a list of measured and predicted phases of these elements, in the same method. Most of those were relaxed by a learned potential and then loosely by DFT, which in a few left the potential's cell as it was.", "Our list of phases has no other structure of this formula, so none was compared.", "Nearly all the compounds of Fr from which the hull is built are copies of like elements' compounds, so a missing competing phase is likelier than usual.", "Francium has no stable isotope, so this crystal is radioactive.", "The gap of a halide in r²SCAN+rVV10 is typically 25 to 35% too narrow, by our tests."], "structure": {"cell": {"a": 11.619}, "sites": [["Fr", "8c", 0.25, 0.25, 0.25], ["Rb", "4a", 0, 0, 0], ["Sc", "4b", 0.5, 0.5, 0.5], ["Br", "24e", 0.2734, 0, 0]], "relaxed_in": "r²SCAN+rVV10", "before_relaxation": {"source": "a guess, made by putting other elements into another crystal's structure, with its cell estimated from like compounds, by learned potentials and a fit to DFT's volumes", "space_group": "Fm-3m", "cell": {"a": 11.823}, "sites": [["Fr", "8c", 0.25, 0.25, 0.25], ["Rb", "4a", 0, 0, 0], ["Sc", "4b", 0.5, 0.5, 0.5], ["Br", "24e", 0.2742, 0, 0]]}}, "values": {"formation_energy_eV_per_atom": -2.013, "energy_above_hull_meV_per_atom": 24, "band_gap_eV": 3.76, "gap_is_direct": false, "least_direct_gap_eV": 3.77, "density_g_per_cm3": 4.47, "volume_Å3_per_atom": 39.21, "magnetic_order": "none", "formation_energy_with_spin_orbit_eV_per_atom": -2.009, "band_gap_with_spin_orbit_eV": 3.66, "least_direct_gap_with_spin_orbit_eV": 3.71, "dimensions_of_bonding": 3, "is_polar": false, "nearest_neighbours_Å": {"Sc–Br": 2.63, "Rb–Br": 3.18, "Fr–Br": 4.12}, "neighbours": {"Fr": "12 Br at 4.12 Å [FrBr₁₂ cuboctahedron]", "Rb": "6 Br at 3.18 Å [RbBr₆ octahedron]", "Sc": "6 Br at 2.63 Å [ScBr₆ octahedron]", "Br": "1 Sc at 2.63 Å, 1 Rb at 3.18 Å and 4 Fr at 4.12 Å"}, "lowest_mixture_of_other_formulas": [{"formula": "Fr3Sc2Br9", "space_group": "P6_3/mmc", "share_of_atoms": 0.7, "formation_energy_eV_per_atom": -2.058, "structure_is_by_analogy": true}, {"formula": "RbBr", "space_group": "Pm-3m", "share_of_atoms": 0.2, "formation_energy_eV_per_atom": -1.985, "structure_is_from": "the Materials Project"}, {"formula": "FrBr", "space_group": "Pm-3m", "share_of_atoms": 0.1, "formation_energy_eV_per_atom": -1.992, "structure_is_by_analogy": true}], "energy_above_that_mixture_meV_per_atom": 24}, "notes_on_the_results": {"notes": ["The formation energy is relative to bcc Fr (a calculated form, as the solid has never been made), bcc Rb, hcp Sc (ferromagnetic in r²SCAN+rVV10, unlike the real metal; the moments lower that metal by about 40 meV per Sc atom) and solid Br₂.", "The RbBr in the mixture lies 3 meV per atom below its usual form, which is in space group Fm-3m (COD 9009737).", "The relaxed crystal is itself among the listed phases, one built by analogy with a form of Cs₂RbScBr₆.", "No moments survive from a start with parallel spins.", "The band gap is indirect, from Γ to X. The least direct gap lies at X."]}, "run_times": {"relaxation_and_ground_state": ["The learned potential PET-MAD, first guess at the structure, which DFT may not use (10 atoms): 9 s on 4 vCPUs (AMD EPYC).", "r²SCAN+rVV10 single point, 2 runs (10 atoms): 22 s (16 k-points) and 42 s (3×3×3 k-mesh, spin-polarised) on 4 vCPUs (Intel Xeon).", "r²SCAN+rVV10 relaxation (10 atoms, 3×3×3 k-mesh, 6 steps): 89 s on 4 vCPUs (Intel Xeon).", "r²SCAN+rVV10 relaxation (10 atoms, 5×5×5 k-mesh, 2 steps): 12 s on 16 vCPUs (Intel Xeon).", "r²SCAN+rVV10 single point with band energies, 2 runs (10 atoms, 3×3×3 k-mesh): 26 s (bands at 12 k-points) and 32 s (bands at 22 k-points) on 4 vCPUs (Intel Xeon).", "r²SCAN+rVV10+SOC single point with band energies (10 atoms, 16 k-points, bands at 9 k-points): 18 s on 16 vCPUs (AMD EPYC).", "Together these used 23 vCPU-minutes."]}}